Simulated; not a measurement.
{"formula": "Mg8NiGa2", "space_group": "C2/m", "property": "optical response and colour of a metal", "method": {"name": "r²SCAN", "program": "dft", "known_error": "In our tests on 21 metals, its reflectance near 633 nm missed the measured one by 4 percentage points in the median, but by 19 to 28 in copper, TiN and AuAl₂, and in an earlier test by 38 in VN."}, "notes": ["The spectrum is that of independent particles, without local fields or spin–orbit coupling. The free electrons' damping isn't calculated, but taken as 0.1 eV. The transitions between bands are smeared by 0.1 eV, and their lifetimes, which would smooth peaks and dips, are left out.", "A reflectance is a flat surface's at normal incidence, and the colour is that of its mirror reflection in daylight. They and ε are means over polarisations. The film is free-standing and has that mean ε, and the sunlight is AM1.5G. The sphere is far smaller than the wavelength, and a value for a range is a mean over photon energy.", "The lowest plasmon is taken as the first energy at which ε₁ rises through zero with an ε₂ under 2, or under 5 if that zero is sharp. The strongest peak of energy loss can lie far higher. Over 8 eV ε₁ often grazes zero, so the plasmon can be many eV wide, and another zero could have counted. Its energy hasn't been tested against measurement."], "values": {"unscreened_plasma_energy_of_free_electrons_eV": 5.02, "least_unscreened_plasma_energy_over_polarisations_eV": 4.57, "polarisation_of_plasmon_and_onset": "in the direction in which the crystal conducts best", "lowest_plasmon_eV": 12.28, "interband_onset_eV": null, "reflectance_percent": {"450 nm": 75, "550 nm": 73, "633 nm": 72, "650 nm": 71}, "permittivity_at_633_nm": {"ε1": -18, "ε2": 34}, "interband_ε2": {"0.5 eV": 72, "0.75 eV": 40, "1 eV": 35, "1.25 eV": 43, "1.5 eV": 49, "2 eV": 32, "3 eV": 11, "5 eV": 2.1}, "plasmonic_quality_−ε1/ε2_at_633_nm": 0.52, "colour_CIELAB": {"L*": 88, "a*": 0, "b*": -1, "C*": 1}, "sunlight_absorbed_by_an_opaque_piece_percent": 28, "daylight_through_a_10_nm_film_percent": 13, "width_of_hyperbolic_range_eV": 0.0, "absorption_of_a_small_sphere_in_water_um2_per_um3": {"400 to 700 nm": 9.2, "700 to 1350 nm": 3.2}, "mean_interband_ε2_from_800_to_2500_nm": 44}, "structure": {"cell": {"a": 15.396, "b": 4.572, "c": 6.577, "beta": 113.43}, "sites": [["Mg", "4i", 0.0993, 0, 0.4243], ["Mg", "4i", 0.1566, 0, 0.9289], ["Mg", "4i", 0.3112, 0, 0.7379], ["Mg", "4i", 0.4808, 0, 0.2074], ["Ni", "2a", 0, 0, 0], ["Ga", "4i", 0.3211, 0, 0.3213]], "relaxed_in": "r²SCAN", "starting_structure": "a calculated one from the Alexandria database"}, "ground_state": {"method": "r²SCAN", "program": "dft", "energy_above_hull_meV_per_atom": 58, "magnetic_order": "none"}, "notes_on_the_results": {"notes": ["The free electrons' plasma energy is 5.02 eV (5.4 at 7° from a, 5.0 along b and 4.6 nearly perpendicular to the ab plane). The plasmon is given for light polarised in the direction in which the crystal conducts best. That polarisation's ε₁ first rises through zero at 0.97 eV, but with an ε₂ of 42 that is too damped to count as a plasmon. The lowest zero that is sharp, or has little loss, is the plasmon at 12.28 eV.", "Up to 8 eV, the mean ε₂ of the transitions between bands has a local peak of 50 at 1.4 eV. For light polarised in the direction in which the crystal conducts best, the ε₂ of the transitions between bands is already over 1 at 0.3 eV, the lowest energy that is looked at, so no onset is given. A clear window, in which it stays under 1 just above the plasmon, is looked for only where the plasmon lies under 5 eV.", "At 633 nm, depending on the polarisation, the reflectance runs from 70 to 74%, a contrast of 5 points by the unrounded values.", "The absorption of a small sphere of it in water has no strong, clear peak between 0.5 and 5 eV, but rises to 139 μm² per μm³ by 5 eV. The sphere's plasmon needs ε₁ near −3.5 and a small ε₂.", "From 0.97 eV to 1.49 eV, ε₁ is negative for one polarisation and positive for another. But to count as hyperbolic it has to be larger in size than ε₂ in both, and no such range is 0.05 eV wide. Within that stretch it comes nearest at 1.35 eV, where ε is −17 + 52i at 9° from a and 16 + 47i along b."]}, "run_times": {"this_property": ["r²SCAN single point with independent-particle optics (11 atoms, 320 k-points, 80-point k-mesh for the optics, 131 bands, k·p interpolation between the k-points): 43 s on 16 vCPUs (AMD EPYC)."]}}